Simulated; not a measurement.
{"formula": "Y2PO", "space_group": "Pmmn", "property": "relaxed structure and formation energy", "method": {"name": "r²SCAN", "program": "dft", "known_error": "On compounds other than oxides and halides in our tests, it missed measured formation enthalpies by 0.06 eV per atom and volumes by 1.6% on average. Its competing phases and elements may have used any of our builds. Put on one zero, their energies agreed within 0.13 meV per atom in nine of ten, but about one magnetic run in fifty ended in another state."}, "notes": ["A learned potential took the relaxation's first steps, and DFT finished it. No distortion of lower symmetry was looked for, except any that an order of spins or orbitals brings, so the crystal may be unstable against one.", "The hull is built from a list of measured and predicted phases of these elements, in the same method. Most of those were relaxed by a learned potential and then loosely by DFT, which in a few left the potential's cell as it was.", "In our tests the cohesive energies of 22 transition metals missed by 0.4 eV per atom on average, and a compound carries its elements' errors in proportion.", "The states at the Fermi level are averaged over about 0.1 eV.", "A label such as Y1 counts that element's sites, in the structure's order.", "The formation energy is relative to hcp Y (ferromagnetic in r²SCAN, unlike the real metal; the moments lower that metal by about 40 meV per Y atom), black P (measured enthalpies usually start from red P or else from white P, which lies higher) and O₂ molecules.", "Our list of phases has no other structure of this formula, so none was compared."], "structure": {"origin_choice": 2, "cell": {"a": 3.783, "b": 4.139, "c": 10.218}, "sites": [["Y", "2a", 0.25, 0.25, 0.1075], ["Y", "2b", 0.25, 0.75, 0.3983], ["P", "2a", 0.25, 0.25, 0.8287], ["O", "2a", 0.25, 0.25, 0.4798]], "relaxed_in": "r²SCAN", "before_relaxation": {"source": "a calculated one from the Alexandria database", "space_group": "Pmmn", "origin_choice": 2, "cell": {"a": 3.8, "b": 4.15, "c": 10.283}, "sites": [["Y", "2a", 0.25, 0.25, 0.107], ["Y", "2b", 0.25, 0.75, 0.397], ["P", "2a", 0.25, 0.25, 0.8304], ["O", "2a", 0.25, 0.25, 0.4809]]}}, "values": {"formation_energy_eV_per_atom": -2.498, "energy_above_hull_meV_per_atom": 55, "cohesive_energy_eV_per_atom": 6.11, "band_gap_eV": 0.0, "states_at_fermi_level_per_eV_per_atom": 0.3, "unenhanced_sommerfeld_coefficient_mJ_per_K2_per_mol_of_atoms": 0.7, "density_g_per_cm3": 4.67, "volume_Å3_per_atom": 20.0, "magnetic_order": "none", "dimensions_of_bonding": 3, "is_polar": false, "nearest_neighbours_Å": {"Y–O": 2.23, "Y–P": 2.85}, "neighbours": {"Y1": "5 P (1 at 2.85 and 4 at 2.88 Å) and 6 Y (4 at 3.56 and 2 at 3.62 Å) [YP₅ square pyramid]", "Y2": "4 O (2 at 2.23 and 2 at 2.26 Å), 2 P at 2.99 Å and 6 Y (4 at 3.49 and 2 at 3.62 Å)", "P": "7 Y (1 at 2.85, 4 at 2.88 and 2 at 2.99 Å)", "O": "4 Y (2 at 2.23 and 2 at 2.26 Å)"}, "lowest_mixture_of_other_formulas": [{"formula": "Y6P5", "space_group": "C2/m", "share_of_atoms": 0.55, "formation_energy_eV_per_atom": -1.709, "structure_is_from": "Alexandria"}, {"formula": "Y2O3", "space_group": "Ia-3", "share_of_atoms": 0.417, "formation_energy_eV_per_atom": -3.871, "structure_is_from": "the Materials Project"}, {"formula": "Y", "share_of_atoms": 0.033}], "energy_above_that_mixture_meV_per_atom": 55}, "notes_on_the_results": {"notes": ["Through its 5 P, Y1 shares edges with 10 Y, and corners with 10 Y (Y–P–Y 126 to 154°). Through its 2 P and 4 O, Y2 shares edges with 8 Y, and corners with 8 Y (Y–O/P–Y 126 to 141°).", "The relaxed crystal is itself among the listed phases, one from Alexandria.", "No lower state came from starting with parallel or opposed spins. The first, coarse run had moments, which died in the relaxation.", "Its electrons could fill whole bands, but these overlap the next by at least 1.28 eV."]}, "run_times": {"relaxation_and_ground_state": ["The learned potential PET-MAD, first guess at the structure, which DFT may not use (8 atoms): 12 s on 4 vCPUs (Intel Xeon).", "r²SCAN single point, 10 runs (8 atoms): from 5 s (210 k-points, light settings) to 28 s (210 k-points, spin-polarised, light settings) on 4 vCPUs, summing to 1.9 min.", "r²SCAN single point, 4 runs (16 atoms, spin-polarised, light settings): from 10 s (100 k-points) to 16 s (120 k-points) on 16 vCPUs (AMD EPYC), summing to 54 s.", "r²SCAN relaxation, 2 runs (8 atoms, 240 k-points, spin-polarised, 6 steps): 14 s each on 16 vCPUs (AMD EPYC).", "r²SCAN single point with band energies (8 atoms, 288 k-points, bands at 261 k-points): 7 s on 16 vCPUs (AMD EPYC).", "Together these used 32 vCPU-minutes."]}}